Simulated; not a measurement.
{"formula": "GaS", "space_group": "P6_3/mmc", "property": "relaxed structure and ground state", "method": {"name": "r²SCAN0", "program": "dft", "in_general": "The crystal is relaxed with density functional theory in a plane-wave PAW code, using r²SCAN0, a hybrid of r²SCAN with a quarter of exact exchange, with spin. DFT starts from a learned potential's guess (PET-MAD or PET-OMat) where that lies near the starting structure, and from the starting structure too where the guess goes far. A few collinear magnetic orders are tried wherever a moment survives, and the relaxation keeps the starting symmetry unless such an order lowers it. All this is at 0 K, for perfectly ordered crystals, without zero-point energy, spin–orbit coupling, a Hubbard U or long-range dispersion forces. Here r²SCAN relaxes each crystal first and searches its magnetic orders. r²SCAN0 then relaxes it again on a coarser k-mesh, and its energy is corrected to the usual mesh by the change that r²SCAN shows between the two. In HSE06, where we tested it, that leaves an error of about 2 meV per atom in an insulator, and up to 20 in a metal. Where both functionals give a crystal no moments and a gap of over 0.15 eV, and r²SCAN shows that the coarser mesh displaces its structure, that is corrected in the same way."}, "structure": {"cell": {"a": 3.582, "c": 16.121}, "sites": [["Ga", "4f", "1/3", "2/3", 0.1742], ["S", "4f", "1/3", "2/3", 0.6088]], "relaxed_in": "r²SCAN0", "starting_structure": "a measured one from the Crystallography Open Database", "before_relaxation": {"space_group": "P6_3/mmc", "cell": {"a": 3.585, "c": 15.5}, "sites": [["Ga", "4f", "1/3", "2/3", 0.17], ["S", "4f", "1/3", "2/3", 0.6]]}}, "values": {"volume_Å3_per_atom": 22.4, "density_g_per_cm3": 3.77, "formation_energy_eV_per_atom": -0.841, "band_gap_eV": 3.43, "least_direct_gap_eV": 3.88, "magnetic_order": "none"}, "measured": ["Measured at an unlisted temperature: a = 3.585 Å and c = 15.500 Å (Wyckoff, Crystal Structures, volume 1, 1963; COD 9008966). The relaxed volume is 3.8% larger. In the measured cell, the relaxed fractional coordinates put every atom within 0.14 Å of its measured place."], "notes_on_the_results": {"notes": ["Relaxed GaS: space group P6_3/mmc, 8 atoms in the primitive cell, 22.40 Å³ per atom, 3.77 g/cm³", "Neighbours: Ga has 3 S at 2.32 Å and 1 Ga at 2.44 Å [GaS₃, with angles of 101°]. S has 3 Ga at 2.32 Å.", "The strongest bonds, judged by their lengths, form layers, and the shortest contact between those is S–S at 4.07 Å.", "Formation energy: −0.841 eV per atom, from α-Ga (space group Cmce) and orthorhombic S₈ (space group Fddd).", "Magnetism: no moments.", "r²SCAN had relaxed the crystal to 22.56 Å³ per atom.", "Band gap (r²SCAN0): 3.43 eV, indirect, from Γ to M. The least direct gap is 3.88 eV, at Γ. On this structure r²SCAN's gap is 2.13 eV, and its least direct gap is 2.41 eV."]}, "run_times": {"this_calculation": ["r²SCAN single point, 3 runs (8 atoms): from 3 s (54 k-points) to 9 s (98 k-points, spin-polarised) on 4 vCPUs (Intel Xeon), summing to 18 s.", "r²SCAN relaxation, 2 runs (8 atoms): 17 s (363 k-points, 4 steps) and 21 s (98 k-points, 9 steps) on 4 vCPUs (Intel Xeon).", "r²SCAN0 relaxation (8 atoms, 54 k-points, 5 steps): 86 s on 16 vCPUs (Intel Xeon).", "r²SCAN single point with band energies, 2 runs (8 atoms, 98 k-points): 4 s (bands at 8 k-points) and 19 s (bands at 53 k-points) on 4 vCPUs (Intel Xeon).", "r²SCAN0 single point with band energies (8 atoms, 98 k-points, bands at 2 k-points): 29 s on 16 vCPUs (Intel Xeon).", "Together these used 36 vCPU-minutes."]}}